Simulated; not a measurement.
{"property": "capture of carriers at a defect's level", "host": "α-Al₂O₃", "formula": "Al2O3", "space_group": "R-3c", "defect": "Pd on a site of Al", "symbol": "Pd_Al", "level": "(-1/-2)", "series": ["Capture at the levels of Pd_Al in α-Al₂O₃", "Capture at the (-1/-2) level of Pd_Al in α-Al₂O₃, alone and with a neighbouring defect", "Capture at the (-1/-2) level of defects on a site of Al in α-Al₂O₃", "Capture at the (-1/-2) level of Pd on a cation's site, in several hosts"], "method": "Every value is calculated by DFT, and not measured, in our plane-wave PAW DFT code. Each is under its method's name: the screened hybrid HSE06; DD-r²SCAN, which is r²SCAN with a share of 1/ε∞ = 0.322 of unscreened exact exchange; the middle-range hybrid HISS; or plain r²SCAN, whose gap is too narrow. The cell has 190 sites, on r²SCAN's lattice, with one mean-value k-point and smooth cutoffs centred on 510 eV (HSE06 and HISS) and 540 eV (DD-r²SCAN and r²SCAN). Each charge's start came from a search of many sites, shapes and spins in r²SCAN and HSE06. HSE06 relaxed those starts. To find two states that a downhill path joins, one charge's structure is then given the other charge and relaxed. Each method relaxed both states at those spins, and followed each along the line through the minima, with closed shells kept unpolarised. Lower electronic states were searched for at both minima's structures, and not at the other points. The points take a looser SCF tolerance than the default, which moved a test's energy by under 0.2 meV. Where the carrier leaves its orbital on the defect, the difference of the two curves is extended as a straight line. Levels have Kumagai and Oba's correction (Phys. Rev. B 89, 195205), and count from that method's own band edges. The ions beyond the cell are added, as a second vibration that a point charge displaces, to the relaxation energies, Huang–Rhys factors, light, barriers and cross-sections. Cross-sections follow Alkauskas, Yan and Van de Walle (Phys. Rev. B 90, 075202), on each method's anharmonic curves. All take HSE06's electron–phonon coupling with the bands within 26 meV of the edge, uncorrected for the cell's charge, and a point charge's Sommerfeld factor at HSE06's harmonic mean mass. That analysis is by our own code. There is no spin–orbit coupling, dispersion term, vibrational entropy or narrowing of the gap by vibrations.", "lab_check": {"result": "This kind missed most of the marks that were set before it was compared with measurements. Only its levels passed. The figures are HSE06's, mostly for Si, Ge and GaN, and no gate oxide or silicon nitride was checked.", "levels": "Passed in HSE06 and DD-r²SCAN, and missed in the other two. 55 of 57 were found, and missed by 0.13 eV on average (10% of the gap), and by up to 0.67. DD-r²SCAN's missed by 0.13, HISS's by 0.18 and r²SCAN's by 0.28. Differences within a host missed by 0.14 eV, which is 90% of their mean size, though those over 0.2 eV had the right sign in 93% of pairs. The only three in oxides (Ga₂O₃ and ZnO) were all about 0.4 eV too shallow (34 to 71% of their depth). HSE06's gaps of GaN and AlN are 8% too narrow, and the other hybrids' 5 to 16% too wide. Oxides' gaps may be further off.", "relaxation_energies": "Missed. 20 were too large by 0.17 eV on average (53% of the measured mean), as an offset and not a factor, and the other hybrids' were larger still. In GaN about 0.07 eV of that comes from how the measured ones are defined. Changes within a host were good to 28%, and those over 0.1 eV had the right sign in 96% of pairs. Ten phonon energies were 37% too low, largely as they leave out the ions beyond the cell.", "light": "Missed. All 16 energies were too low, by 0.45 eV on average (17%; DD-r²SCAN's missed by 12% and HISS's by 11%) and by up to 1.3 in ZnO, though changes over 0.2 eV within a host all had the right sign. Ten widths in GaN were within 11% on average, but their order was unreliable.", "cross_sections": "Missed badly. 30 of 44 got a value. The 16 that release under three times their relaxation energy were off by a median factor of 10, and by up to 10⁵. The other 14 were off by a median factor of about 6,000, and by up to 10¹⁰ or more, nearly all too low, as were all 7 at attractive centres.", "barriers": "Missed. The cross-sections' own had a value for only 11, which missed by 0.02 eV on average, or as much as their size. Of the 16 classical barriers on the curves, 8 were under 0.1 eV, and the rest were 0.12 to 2.3 eV. So a high barrier or a small cross-section here doesn't show that the real capture is slow."}, "known_error": "A random sample, of 69 levels of 25 defects, was repeated in HSE06 in a cell about twice as large, at one k-point. In gaps over 2 eV the levels moved by 0.3% of the gap on average, the relaxation energies by 1.5% of their mean and the barriers by 5% of theirs. In narrower gaps those were 1.3%, 7% and 27%, the last mostly in a few cases. Cross-sections typically moved under twofold, but at worst by over 10⁵ (in Ge). By the later, fuller set of those repeats, about one in nine distances between the minima, and one in seven Huang–Rhys factors, moved by 10% or more. Searching 26 crossings in all coordinates changed their barriers by about 20% of their mean, and lowered 5 by over 0.1 eV. In a small cell, VASP's HSE06 repeated 172 sums of the two relaxation energies to 0.3% of their mean in the wider gaps, and to 0.5% in the narrower. In one more it ended in another electronic state, and was 55% higher. A barrier that rests on an extended curve is rough. Searching 47 defects again, with three times the random moves, found a state that was over 0.1 eV lower at 5 of their 154 stable charges (3%), all in oxides.", "definitions": "Q is the mass-weighted distance along the straight line from the higher charge's minimum (x = 0) to the lower's (x = 1). A charge's relaxation energy is its energy at the other's structure above its own minimum. Its phonon energy is from the cell's curvature along Q about that minimum, and its Huang–Rhys factor counts the phonons in its relaxation. A barrier on the curves is the least classical energy at which the two states meet, with the carrier at its band's edge. Tunnelling or a crossing off the line can make a real activation energy far lower, and a repulsive centre's field adds to it. Marcus's is (released − λ)²/4λ, for the mean relaxation energy λ, where the two are within twofold. A capture is inverted if it releases more than the final charge's relaxation energy. Light's energies are vertical ones, between the level and that band's edge. They're given where they lie in the gap and both charges keep the carrier on the defect, and don't show that it glows. A width is at half height, for a Gaussian. It takes one vibration along the line for all those in the cell, and so is narrower than they would give wherever soft and stiff ones both take part. A cross-section is for direct capture by many phonons alone, into one final structure, and is the coefficient over √(3kT/m), with the density-of-states mass. It leaves out capture through excited or hydrogen-like states, other vibrations, Auger capture and light, so a real one can be far larger. The carrier is taken to be in its band, though many oxides trap holes by themselves. A host's atom between the sites, with an empty site beside it, has sometimes just swung aside by about 1 Å, with its bonds whole. A small v is a vacancy.", "notes_with_values_in_HSE06_unless_they_name_another_method": ["Some of these results are doubtful; see the notes after them."], "band_gap_eV": {"HSE06": 8.11, "DD-r²SCAN": 10.15, "HISS": 9.45, "r²SCAN": 7.15}, "level_above_valence_band_eV": {"HSE06": 5.73, "DD-r²SCAN": 6.87, "HISS": 6.35, "r²SCAN": 5.11}, "distance_between_the_minima_u½Å": {"HSE06": 2.74, "DD-r²SCAN": 2.79, "HISS": 2.77, "r²SCAN": 2.77}, "longest_move_of_an_atom_Å": {"HSE06": 0.22, "DD-r²SCAN": 0.23, "HISS": 0.22, "r²SCAN": 0.23}, "part_of_each_relaxation_energy_from_ions_beyond_the_cell_eV": 0.39, "states": [{"charge": -1, "net_spin_μB": 2, "structure_in_HSE06": "One Pd lies on a 6-fold site of Al, with 6 O at 2.07 to 2.18 Å and 1 Al at 2.68 Å.", "relaxation_energy_eV": {"HSE06": 1.52, "DD-r²SCAN": 1.6, "HISS": 1.61, "r²SCAN": 1.46}, "phonon_energy_meV": {"HSE06": 38, "DD-r²SCAN": 38, "HISS": 39, "r²SCAN": 36}, "Huang_Rhys_factor": {"HSE06": 33.0, "DD-r²SCAN": 35.0, "HISS": 35.0, "r²SCAN": 33.0}}, {"charge": -2, "net_spin_μB": 1, "structure_in_HSE06": "One Pd lies on a 6-fold site of Al, with 6 O at 2.07 to 2.45 Å.", "relaxation_energy_eV": {"HSE06": 1.51, "DD-r²SCAN": 1.59, "HISS": 1.6, "r²SCAN": 1.45}, "phonon_energy_meV": {"HSE06": 34, "DD-r²SCAN": 35, "HISS": 35, "r²SCAN": 33}, "Huang_Rhys_factor": {"HSE06": 36.0, "DD-r²SCAN": 38.0, "HISS": 38.0, "r²SCAN": 36.0}}], "electron_capture": {"reaction": "Pd_Al(-1) + e⁻ → Pd_Al(-2)", "centre": "repulsive", "energy_released_eV": {"HSE06": 2.39, "DD-r²SCAN": 3.28, "HISS": 3.1, "r²SCAN": 2.04}, "barrier_rests_on_an_extended_curve_in": "HSE06, DD-r²SCAN, HISS and r²SCAN", "barrier_on_the_curves_eV": {"r²SCAN": 0.06}, "Marcus's_barrier_eV": {"HSE06": 0.13, "DD-r²SCAN": 0.44, "HISS": 0.35, "r²SCAN": 0.06}, "emitted_light_eV": {"HSE06": 0.88, "DD-r²SCAN": 1.69, "HISS": 1.5, "r²SCAN": 0.59}, "its_width_at_0_K_eV": {"HSE06": 0.67, "DD-r²SCAN": 0.69}, "absorbed_light_that_frees_the_carrier_eV": {"HSE06": 3.9, "DD-r²SCAN": 4.88, "HISS": 4.7, "r²SCAN": 3.5}, "direct_multiphonon_cross_section_at_300_K_cm²": {"HSE06": 2.6e-19, "DD-r²SCAN": 2.8e-22, "HISS": 1.9e-21, "r²SCAN": 1.3e-18}, "its_range_among_the_hybrids_in_decades": 3.0, "in_HSE06": {"coupling_eV_per_u½Å": 0.0081, "coupling_taken_at": "Pd_Al(-2)", "Sommerfeld_factor_at_300_K": 0.011, "coefficient_at_300_K_cm³_per_s": 4.9e-12, "cross_section_cm²": {"150 K": 4.2e-20, "450 K": 7.7e-19}, "its_activation_energy_near_300_K_eV": 0.07}}, "hole_capture": {"reaction": "Pd_Al(-2) + h⁺ → Pd_Al(-1)", "centre": "attractive", "energy_released_eV": {"HSE06": 5.73, "DD-r²SCAN": 6.87, "HISS": 6.35, "r²SCAN": 5.11}, "barrier_rests_on_an_extended_curve_in": "HSE06, HISS and r²SCAN", "barrier_on_the_curves_eV": {"HSE06": "over 2.5", "DD-r²SCAN": "over 2.5", "HISS": "over 2.5", "r²SCAN": "over 2.5"}, "Marcus's_barrier_eV": {"HSE06": "over 2.5", "DD-r²SCAN": "over 2.5", "HISS": "over 2.5", "r²SCAN": 2.29}, "emitted_light_eV": {"HSE06": 4.21, "DD-r²SCAN": 5.26, "HISS": 4.74, "r²SCAN": 3.65}, "its_width_at_0_K_eV": {"HSE06": 0.66, "DD-r²SCAN": 0.68, "HISS": 0.68, "r²SCAN": 0.65}, "absorbed_light_that_frees_the_carrier_eV": {"HSE06": 7.23, "DD-r²SCAN": 8.46, "HISS": 7.94, "r²SCAN": 6.56}, "doubts_on_the_cross_section": "In HSE06 the capture releases over three times its relaxation energy, where one vibration gives far too little, and other routes usually take over. The coupling is that of one of several orbitals of nearly the same energy, so the carrier's own may differ. An attractive centre often captures much faster through its hydrogen-like states.", "direct_multiphonon_cross_section_at_300_K_cm²": {"HSE06": "under 1e-24", "DD-r²SCAN": "under 1e-24", "HISS": "under 1e-24", "r²SCAN": "under 1e-24"}, "in_HSE06": {"coupling_eV_per_u½Å": 0.012, "coupling_taken_at": "Pd_Al(-1)", "Sommerfeld_factor_at_300_K": 31.0}}, "agreement_between_methods": {"the_level_lies": {"in the gap's upper half": "HSE06, DD-r²SCAN, HISS and r²SCAN"}, "the_lower_barrier_on_the_curves_is": {"the electron's": "HSE06, DD-r²SCAN, HISS and r²SCAN"}, "the_electron's_capture_is": {"inverted": "HSE06, DD-r²SCAN, HISS and r²SCAN"}, "the_hole's_capture_is": {"inverted": "HSE06, DD-r²SCAN, HISS and r²SCAN"}, "range_of_λ_among_the_hybrids_as_percent_of_its_mean": 6}, "atoms_in_HSE06": {"orbital_that_takes_the_carrier": "By Löwdin's projections at x = 0.5 and one k-point, which can make like atoms differ, it has 69% on Pd1 (mostly d), 9% on O3 (mostly p), 7% on O6 (mostly p) and 6% on O1 (mostly p), and 0% on the half of the atoms that is furthest from the defect.", "bonds_and_near_distances_that_change_most_Å_from_-1_to_-2": ["O6–Pd1 2.175 → 2.445", "O5–Pd1 2.175 → 2.392", "O4–Pd1 2.175 → 2.299", "O7–Al2 2.011 → 2.121", "Al1–O6 1.953 → 1.875", "Al3–O8 2.011 → 2.079"], "columns": "atom | place at x = 0, in Å from the defect's middle | move to x = 1, in Å | moments at x = 0 and 1, in μB | Bader charges likewise", "nearest_atoms": ["Pd1 | 0.00 0.00 0.00 | -0.01 -0.02 0.22 | 1.36 0.78 | 1.04 0.56", "O1 | 1.06 -1.57 0.85 | 0.08 -0.09 -0.01 | 0.09 0.04 | -1.60 -1.65", "O2 | 0.83 1.70 0.85 | 0.03 0.04 0.00 | 0.09 0.06 | -1.60 -1.63", "O3 | -1.89 -0.13 0.85 | -0.17 0.01 -0.02 | 0.09 0.01 | -1.60 -1.66", "O4 | -0.82 -1.33 -1.51 | 0.02 0.00 0.01 | 0.10 0.06 | -1.62 -1.67", "O5 | -0.74 1.38 -1.51 | 0.00 0.02 -0.05 | 0.10 0.02 | -1.62 -1.68", "O6 | 1.56 -0.04 -1.51 | 0.05 0.00 -0.10 | 0.10 0.00 | -1.62 -1.70", "Al1 | 0.00 0.00 -2.68 | 0.02 0.01 0.09 | 0.00 0.00 | 2.59 2.59", "Al2 | 2.38 -1.38 -0.54 | -0.05 0.05 -0.03 | 0.00 0.00 | 2.59 2.59", "Al3 | -2.38 -1.37 -0.54 | 0.03 0.03 -0.01 | 0.00 0.00 | 2.59 2.59", "O7 | 3.18 -2.67 0.78 | 0.05 -0.02 0.00 | 0.01 0.00 | -1.72 -1.72", "O8 | -3.90 -1.42 0.78 | -0.06 -0.04 -0.01 | 0.01 0.00 | -1.72 -1.72"]}, "curves_in_HSE06": {"columns": "x | Q in u½Å | the cell's energy in eV above its own minimum, of Pd_Al(-1) | of Pd_Al(-2). Brackets mark a point that the curve leaves out, as one charge's electrons are changing their state there or before it, and a dash one that wasn't obtained.", "points": ["-1.30 | -3.55 | 2.622 | –", "-0.98 | -2.68 | 1.420 | –", "-0.66 | -1.82 | 0.619 | –", "-0.34 | -0.93 | 0.155 | (1.894)", "0.00 | 0.00 | 0.000 | 1.113", "0.25 | 0.68 | 0.078 | 0.615", "0.50 | 1.37 | 0.299 | 0.269", "0.75 | 2.05 | 0.651 | 0.066", "1.00 | 2.74 | 1.122 | 0.000", "1.36 | 3.73 | 1.990 | 0.133", "1.77 | 4.85 | 3.217 | 0.589", "2.20 | 6.03 | 4.740 | 1.388", "2.67 | 7.31 | (6.541) | 2.586"]}, "host_crystal": {"primitive_cell_Å": ["-4.7596 0.0000 0.0000", "2.3798 -4.1219 0.0000", "-2.3798 1.3740 4.3321"], "supercell_matrix": [[-2, -3, -1], [0, 2, -1], [3, 0, -1]], "nearest_image_Å": 12.7, "means_over_directions_in_r²SCAN": {"optical_permittivity": 3.1, "static_permittivity": 10.1, "mean_longitudinal_optical_phonon_meV": 108}, "masses_of_one_band_and_valley_in_HSE06": {"electron": {"density_of_states": 0.38, "harmonic_mean": 0.38}, "hole": {"density_of_states": 2.1, "harmonic_mean": 0.9}}}, "notes_on_the_results": {"notes_with_values_in_HSE06_unless_they_name_another_method": ["In HISS the carrier changes its orbital on the defect between the minima. The curves keep to one orbital, so barriers beyond that change are less sure."]}, "run_times": ["HSE06 relaxation and search for lower electronic states in our DFT code, 3 runs (190 atoms): 17 to 33 s each on one H200.", "HSE06 in our DFT code: both charges' relaxations, the points of both curves, and the searches for lower electronic states (190 atoms): 187 s on one H200.", "HSE06 relaxation of the perfect supercell, and band edges in the primitive cell, in our DFT code (190 atoms): 22 s on one H200.", "HSE06 electron–phonon couplings with the band edges in our DFT code (190 atoms): 121 s on one H200.", "DD-r²SCAN in our DFT code: both charges' relaxations, the points of both curves, and the searches for lower electronic states (190 atoms): 293 s on one H100.", "DD-r²SCAN relaxation of the perfect supercell, and band edges in the primitive cell, in our DFT code (190 atoms): 14 s on one H200.", "HISS in our DFT code: both charges' relaxations, the points of both curves, and the searches for lower electronic states (190 atoms): 258 s on one H200.", "HISS relaxation of the perfect supercell, and band edges in the primitive cell, in our DFT code (190 atoms): 28 s on one H200.", "r²SCAN in our DFT code: both charges' relaxations, the points of both curves, and the searches for lower electronic states (190 atoms): 620 s on 32 vCPUs (AMD EPYC).", "r²SCAN relaxation of the perfect supercell, and band edges in the primitive cell, in our DFT code (190 atoms): 12 s on 32 vCPUs (AMD EPYC)."]}